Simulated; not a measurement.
{"fragment": "SiCl2N(CH3)2", "formula": "SiC2H6NCl2", "face": "PtSi(011)", "about": "Part of a network of reactions for the thermal atomic layer deposition of PtSi on itself. The slab was cut from the crystal at rev-vdW-DF2's lattice (a = 5.657, b = 3.626, c = 5.967 Å), and is 8.2 Å thick, with its lowest 50% of atoms held and Si outermost. In rev-vdW-DF2 it had the lowest surface energy of 37 endings of 9 low-index faces that aren't polar, each in its smallest cell, at chemical potentials midway between those of the film's equilibria with its two neighbouring solids. In rev-vdW-DF2's tests of this slab with Cl, CO and an adatom, a finer k-mesh than the energies' moved an energy of adsorption by up to 0.02 eV (1.4%), and more held layers by 0.11 eV (9.7%), where the percentages are of those energies' mean size.", "method": "Plane-wave PAW DFT. rev-vdW-DF2 made the structures and vibrations, from starts that learned potentials proposed, and r²SCAN+rVV10, optB88-vdW and RPBE are single points on those structures. optB88-vdW is close kin to rev-vdW-DF2, so their agreement shows little, and RPBE has no dispersion, so it binds large fragments too weakly. A star marks what is adsorbed. Each fragment is alone in its cell on a clean face, where a film that grows is crowded and rough. Energies are electronic, with no zero-point energy unless they say so. The slab is Pt48Si48, with its lowest 48 atoms held, in a cell of 1.58 nm² by 25 Å, with a dipole correction. Its k-mesh is 2×2 shifted for structures and 2×2 shifted for energies, which are extrapolated from a Gaussian smearing of 0.2 eV. Each energy had a search for lower electronic states. rev-vdW-DF2's also tested for a magnet, and the other methods have spin only where it found one. Free molecules and solids were relaxed in rev-vdW-DF2 too, in cells and meshes of their own, and each method has one cutoff for them and the slab. Atoms count as bonded within 1.22 times the sum of their covalent radii plus 0.1 Å, and hollows of different stacking aren't told apart. Wavenumbers are with the slab held still, so by the reduced mass the stretch of a bond to one of its atoms is too low, by up to about half where that atom is much the lighter.", "search": "The learned potential PET-MAD relaxed 112 starts, which were made by docking it at random sites. It then tried 96 changes to the lowest. Another learned potential relaxed 144 more starts. DFT relaxed 4 of the proposed structures.", "known_errors": ["Against 9 binding energies of H, O and small molecules on Ru, Rh and Ir, derived from measurements, the mean absolute error was 0.33 eV (29% of the mean size) in rev-vdW-DF2, 0.49 (43%) in r²SCAN+rVV10, 0.33 (29%) in optB88-vdW and 0.29 (25%) in RPBE. In rev-vdW-DF2, all of them were too strong. RPBE's error is mostly that of NH₃ and two alkanes, which it binds too weakly or not at all. In rev-vdW-DF2, 7 differences between them of over 0.2 eV (0.61 on average) were 25% off, and 100% had the right sign. So rev-vdW-DF2 missed our pass mark (0.2 eV and 25%, with differences under 50% off and 85% right in sign). Trends between faces are barely tested. No measured case had a halogen, a precursor or a large ligand, or was on Mo or a compound.", "A random 75 early fragments were searched again, about three times as hard and from another seed. In rev-vdW-DF2 that found a state over 0.1 eV lower (3% of a mean formation energy) in 6 of them, by at most 0.8 eV. The larger ones among them had had about 50 to 65 starts on PET-MAD, where later ones have 112."], "first_starts_that_became_something_else_on_PET-MAD": {"SiClN(CH3)2* + Cl*": 13, "SiN(CH3)2* + 2 Cl*": 4}, "formation_energy_eV": {"reaction": "2 CH4(g) + NH3(g) + SiH4(g) + 2 HCl(g) → SiCl2N(CH3)2* + 5.5 H2(g)", "rev-vdW-DF2": -1.93, "r²SCAN+rVV10": -2.07, "optB88-vdW": -2.04, "RPBE": 0.0, "range": "2.07 eV, 137% of their mean size (0.14 eV without RPBE)", "signs": "too near zero to tell"}, "in_rev-vdW-DF2": {"bonded": "N to 1 Si; Si to 1 Si", "bonds_to_the_slab_Å": {"N5–Si(s)": [1.94], "Si10–Si(s)": [2.33]}, "own_bonds_Å": {"C1–N5": 1.5, "N5–C6": 1.51, "N5–Si10": 1.94, "Si10–Cl11": 2.08, "Si10–Cl12": 2.07}, "bader_charge_e": -0.42, "bader_charges_e": {"C1": 0.26, "N5": -1.5, "C6": 0.25, "Si10": 1.78, "Cl11": -0.73, "Cl12": -0.73}, "work_function_eV": {"clean": 5.07, "with_it": 4.55}, "largest_move_of_a_slab_atom_Å": 0.16, "poses_and_their_eV_above_it_on_the_structures_mesh": [["N to 1 Si; Si to 1 Si", 0.0], ["N to 1 Si; Si to 1 Pt and 1 Si", 0.03], ["N to 1 Si; Si to 1 Pt and 1 Si", 0.16], ["N to 1 Si; Si to 1 Pt", 0.2]], "structure_Å": "C1 0.00 0.00 2.56; H2 0.75 -0.70 2.18; H3 0.21 0.23 3.62; H4 -1.00 -0.45 2.47; N5 0.01 1.26 1.76; C6 -1.15 2.11 2.19; H7 -2.08 1.60 1.90; H8 -1.12 2.24 3.28; H9 -1.11 3.09 1.69; Si10 1.70 2.21 1.91; Cl11 1.38 3.43 3.56; Cl12 3.07 0.81 2.55; Si(s) -0.18 0.84 -0.12; Si(s) 2.17 3.29 -0.11"}, "run_times": ["a search for a fragment's poses with the learned potential PET-MAD (108 atoms): 743 s on 16 vCPUs (AMD EPYC).", "relaxations with a learned potential, and not DFT (108 atoms): 10 s on one shared H100.", "rev-vdW-DF2 relaxation of a slab, 5 runs (96 to 108 atoms): 43 to 302 s each on 16 vCPUs (AMD EPYC, Intel Xeon).", "rev-vdW-DF2 single point on a slab, with a search for lower electronic states, 4 runs (96 to 108 atoms): 25 to 1,161 s each on 16 vCPUs (AMD EPYC, Intel Xeon).", "r²SCAN+rVV10 single point on a slab, with a search for lower electronic states, 2 runs (96 to 108 atoms): 137 to 157 s each on 16 vCPUs (AMD EPYC).", "optB88-vdW single point on a slab, with a search for lower electronic states, 2 runs (96 to 108 atoms): 42 to 64 s each on 16 vCPUs (AMD EPYC).", "RPBE single point on a slab, with a search for lower electronic states, 2 runs (96 to 108 atoms): 25 to 37 s each on 16 vCPUs (AMD EPYC, Intel Xeon).", "rev-vdW-DF2 force constants of an adsorbate by finite differences in the DFT code, 2 runs (108 atoms): 1,413 to 2,689 s each on 16 vCPUs (Intel Xeon)."]}